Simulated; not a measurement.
{"step": "SiH2SiH2* → 2 SiH2*", "face": "TaSi₂(10-12)", "about": "Part of a network of reactions for the thermal atomic layer deposition of TaSi2 on itself. The slab was cut from the crystal at rev-vdW-DF2's lattice (a = 4.800, c = 6.586 Å), and is 7.6 Å thick, with its lowest 52% of atoms held and Si outermost. In rev-vdW-DF2 it had the lowest surface energy of 24 endings of 6 low-index faces that aren't polar, each in its smallest cell, at chemical potentials midway between those of the film's equilibria with its two neighbouring solids. In rev-vdW-DF2's tests of this slab with Cl, CO and an adatom, a finer k-mesh than the energies' moved an energy of adsorption by up to 0.009 eV (0.6%), a wider cell (where the site was the same) by 0.01 eV (0.7%), and more held layers by 0.06 eV (3.8%), where the percentages are of those energies' mean size.", "method": "Plane-wave PAW DFT in our DFT code. rev-vdW-DF2 made the structures and vibrations, from starts that learned potentials proposed, and r²SCAN+rVV10, optB88-vdW and RPBE are single points on those structures. optB88-vdW is close kin to rev-vdW-DF2, so their agreement shows little, and RPBE has no dispersion, so it binds large fragments too weakly. A star marks what is adsorbed. Each fragment is alone in its cell on a clean face, where a film that grows is crowded and rough. Energies are electronic, with no zero-point energy unless they say so. The slab is Ta27Si60, with its lowest 45 atoms held, in a cell of 1.53 nm² by 22.5 Å, with a dipole correction. Its k-mesh is 2×2 shifted for structures and 3×3 shifted for energies, which are extrapolated from a Gaussian smearing of 0.2 eV. Each energy had a search for lower electronic states. rev-vdW-DF2's also tested for a magnet, and the other methods have spin only where it found one. Wavenumbers are with the slab held still, so by the reduced mass the stretch of a bond to one of its atoms is too low, by up to about half where that atom is much the lighter. Reactants and products are each at their lowest found, and apart, from runs that aren't among those timed here. Atoms count as bonded within 1.22 times the sum of their covalent radii plus 0.1 Å, and hollows of different stacking aren't told apart.", "search": "The learned potential PET-MAD began 18 scans and 40 guesses with the bonds half made, and refined the lowest, which it also tried at 24 other places. Another learned potential climbed from 32 copies of the lowest tops. DFT tried 2 of the lowest paths, and a lower one may exist. Moves between sites and conformers are taken to be faster than the step. One calculator jumped between all these structures, which is the likely cause of any warning on its trajectory's energy.", "known_errors": ["Against 15 barriers of small molecules on Ru, Rh, Ir and NiAl, derived from measurements (three are those of functionals that match molecular beams, one of them RPBE), the mean absolute error was 0.41 eV (46% of the mean size) in rev-vdW-DF2, 0.50 (55%) in r²SCAN+rVV10, 0.35 (39%) in optB88-vdW and 0.16 (18%) in RPBE. On average rev-vdW-DF2 put the 7 from the gas 0.56 eV (77%) too low, the 5 splittings on the surface 0.29 eV (31%) too low and the 3 recombinations 0.28 eV (22%) too high. In rev-vdW-DF2, 29 differences between them of over 0.2 eV (0.87 on average) were 58% off, and 86% had the right sign. So rev-vdW-DF2 missed our pass mark (0.2 eV and 25%, with differences under 50% off and 85% right in sign). RPBE met it. Trends between faces are barely tested. No measured case had a halogen, a precursor or a large ligand, or was on Mo or a silicide.", "A random 162 steps were searched again on PET-MAD alone, about three times as hard and from another seed. In rev-vdW-DF2 its top was over 0.1 eV lower (about 14% of a typical barrier) in 24, and that much higher in 11. Only 10 of the lower ones were converged saddles that lead to the products, and those were at most 0.5 eV lower.", "As a test of the program alone, VASP made r²SCAN+rVV10 single points on the same structures for 1099 steps of smaller fragments without spin. Its barriers differed from our DFT code's by a mean 0.004 eV (0.6% of their mean size), and by at most 0.03."], "outcome": "The top is a saddle that was converged on DFT's forces, with a negative curvature along its mode. DFT relaxations from its two sides gave the structures before and after it. Those could stop at 0.05 eV/Å, so either may be a shelf and no true minimum.", "top_above_the_reactants_eV": {"rev-vdW-DF2": 0.24, "r²SCAN+rVV10": 0.2, "optB88-vdW": 0.27, "RPBE": 0.31, "range": "0.11 eV, 43% of their mean size (0.07 eV without RPBE)"}, "rates": {"about": "By transition-state theory, at kT/h over the highest in free energy of the top and the two sides, with no tunnelling, diffusion or count of equivalent paths. Where two fragments meet, a constant is per site, and is to be multiplied by both coverages. The adsorbate's atoms vibrate harmonically on a rigid slab, with imaginary modes and those under 50 cm⁻¹ raised to that, which understates the entropy of what is loosely bound.", "°C": [200, 300, 400], "forward": {"rev-vdW-DF2_zero_point_change_to_the_top_eV": 0.0, "rev-vdW-DF2_prefactor_over_the_top_at_300_°C_per_s": "2.3e+12", "log10_rate_constant_per_s": {"rev-vdW-DF2": [9.8, 10.3, 10.6], "r²SCAN+rVV10": [10.3, 10.6, 10.9], "optB88-vdW": [9.5, 10.0, 10.3], "RPBE": [9.0, 9.6, 10.0], "range": [1.3, 1.0, 0.9], "range_without_RPBE": [0.8, 0.6, 0.6]}}, "backward": {"rev-vdW-DF2_zero_point_change_to_the_top_eV": 0.02, "rev-vdW-DF2_prefactor_over_the_top_at_300_°C_per_s": "3.6e+12", "log10_rate_constant_per_s": {"rev-vdW-DF2": [8.0, 8.8, 9.4], "r²SCAN+rVV10": [8.1, 8.9, 9.4], "optB88-vdW": [8.9, 9.6, 10.0], "RPBE": [8.3, 9.0, 9.6], "range": [0.9, 0.8, 0.6], "range_without_RPBE": [0.9, 0.8, 0.6]}}}, "in_rev-vdW-DF2": {"apart": {"SiH2SiH2*": "Si to 1 Si and 1 Ta; Si to 2 Si and 2 Ta; H to 1 Ta", "SiH2*": "Si to 2 Si and 2 Ta; H to 1 Ta"}, "along_the_path": {"before": {"eV_against_the_top_on_the_structures_mesh": -0.05, "parting_Si1–Si4_Å": 2.57, "bonded": "Si to 3 Si and 2 Ta; H to 1 Ta (×2); Si to 2 Si and 1 Ta"}, "top": {"eV_against_the_top_on_the_structures_mesh": 0.0, "parting_Si1–Si4_Å": 2.95, "bonded": "Si to 2 Si and 2 Ta; H to 1 Ta (×2); Si to 2 Si and 1 Ta"}, "after": {"eV_against_the_top_on_the_structures_mesh": -0.02, "parting_Si1–Si4_Å": 3.29, "bonded": "Si to 1 Si and 2 Ta; H to 1 Ta (×2); Si to 2 Si and 1 Ta"}}, "at_the_top": {"bonds_to_the_slab_Å": {"Si1–Ta(s)": [2.53, 2.67], "Si1–Si(s)": [2.55, 2.83], "H2–Ta(s)": [1.9], "Si4–Si(s)": [2.31, 2.38], "Si4–Ta(s)": [2.73], "H6–Ta(s)": [1.94]}, "own_bonds_Å": {"Si1–H2": 1.65, "Si1–H3": 1.5, "Si4–H5": 1.5, "Si4–H6": 1.65}, "bader_charge_e": -0.56, "bader_charges_e": {"Si1": 0.94, "H2": -0.6, "H3": -0.6, "Si4": 0.9, "H5": -0.6, "H6": -0.59}, "work_function_eV": {"clean": 4.94, "with_it": 4.63}, "d_band_centre_of_the_bonded_atoms_when_clean_eV": 0.61, "largest_move_of_a_slab_atom_Å": 0.29, "wavenumbers_cm-1": "60i 193 203 263 299 315 439 463 495 506 552 603 1308 1327 1390 1470 2115 2122", "structure_Å": "Si1 0.00 0.00 0.98; H2 0.90 -1.38 1.13; H3 -0.02 0.20 2.47; Si4 -2.59 -1.40 1.21; H5 -3.05 -1.44 2.63; H6 -3.97 -2.12 0.66; Ta(s) -0.18 1.24 -1.22; Ta(s) 1.20 -1.66 -0.73; Si(s) -2.50 0.37 -0.27; Si(s) 2.22 0.81 0.03; Ta(s) -3.44 -2.37 -1.19; Si(s) -1.14 -2.89 0.05"}}, "run_times": ["a search for a fragment's poses with the learned potential PET-MAD (93 atoms): 312 s on 16 vCPUs (AMD EPYC).", "a search for a step's saddles with the learned potential PET-MAD (93 atoms): 1,317 s on 16 vCPUs (AMD EPYC).", "rev-vdW-DF2 search for a saddle and its ends in our DFT code, with the learned potential PET-MAD choosing the steps (93 atoms): 658 s on 16 vCPUs (AMD EPYC).", "rev-vdW-DF2 relaxation of a slab in our DFT code (87 atoms): 36 s on 16 vCPUs (AMD EPYC).", "rev-vdW-DF2 single point on a slab in our DFT code, with a search for lower electronic states, 3 runs (87 to 93 atoms): 24 to 379 s each on 16 vCPUs (AMD EPYC).", "r²SCAN+rVV10 single point on a slab in our DFT code, with a search for lower electronic states, 2 runs (87 to 93 atoms): 109 to 245 s each on 16 vCPUs (AMD EPYC).", "optB88-vdW single point on a slab in our DFT code, with a search for lower electronic states, 2 runs (87 to 93 atoms): 45 to 77 s each on 16 vCPUs (AMD EPYC).", "RPBE single point on a slab in our DFT code, with a search for lower electronic states, 2 runs (87 to 93 atoms): 39 to 65 s each on 16 vCPUs (AMD EPYC).", "searches for saddles and their ends with a learned potential, and not DFT (93 atoms): 19 s on one shared H100.", "rev-vdW-DF2 force constants of an adsorbate by finite differences in our DFT code (93 atoms): 705 s on 16 vCPUs (AMD EPYC)."]}